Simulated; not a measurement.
{"step": "MoO2Cl* → MoOCl* + O*", "face": "Mo(321)", "about": "Part of a network of reactions for the thermal atomic layer deposition of Mo on itself. The slab was cut from the crystal at rev-vdW-DF2's lattice (a = 3.149 Å), and is 8.2 Å thick, with its lowest 45% of atoms held. It has narrow (110) terraces, between close-packed steps. In rev-vdW-DF2's tests of this slab with Cl, CO and an adatom, a finer k-mesh than the energies' moved an energy of adsorption by up to 0.02 eV (0.9%), a wider cell (where the site was the same) by 0.010 eV (0.5%), and more held layers by 0.007 eV (0.4%), where the percentages are of those energies' mean size.", "method": "Plane-wave PAW DFT in our DFT code. rev-vdW-DF2 made the structures and vibrations, from starts that learned potentials proposed, and r²SCAN+rVV10, optB88-vdW and RPBE are single points on those structures. optB88-vdW is close kin to rev-vdW-DF2, so their agreement shows little, and RPBE has no dispersion, so it binds large fragments too weakly. A star marks what is adsorbed. Each fragment is alone in its cell on a clean face, where a film that grows is crowded and rough. Energies are electronic, with no zero-point energy unless they say so. The slab is Mo66, with its lowest 30 atoms held, in a cell of 1.11 nm² by 22.5 Å, with a dipole correction. Its k-mesh is 2×2 shifted for structures and 3×3 for energies, which are extrapolated from a Gaussian smearing of 0.2 eV. Each energy had a search for lower electronic states. rev-vdW-DF2's also tested for a magnet, and the other methods have spin only where it found one. Wavenumbers are with the slab held still, so by the reduced mass the stretch of a bond to one of its atoms is too low, by up to about half where that atom is much the lighter. Reactants and products are each at their lowest found, and apart, from runs that aren't among those timed here. Atoms count as bonded within 1.22 times the sum of their covalent radii plus 0.1 Å, and hollows of different stacking aren't told apart.", "search": "The learned potential PET-MAD began 18 scans and 40 guesses with the bonds half made, and refined the lowest, which it also tried at 24 other places. Another learned potential climbed from 32 copies of the lowest tops. DFT tried 2 of the lowest paths, and a lower one may exist. Moves between sites and conformers are taken to be faster than the step. One calculator jumped between all these structures, which is the likely cause of any warning on its trajectory's energy.", "known_errors": ["Against 15 barriers of small molecules on Ru, Rh, Ir and NiAl, derived from measurements (three are those of functionals that match molecular beams, one of them RPBE), the mean absolute error was 0.41 eV (46% of the mean size) in rev-vdW-DF2, 0.50 (55%) in r²SCAN+rVV10, 0.35 (39%) in optB88-vdW and 0.16 (18%) in RPBE. On average rev-vdW-DF2 put the 7 from the gas 0.56 eV (77%) too low, the 5 splittings on the surface 0.29 eV (31%) too low and the 3 recombinations 0.28 eV (22%) too high. In rev-vdW-DF2, 29 differences between them of over 0.2 eV (0.87 on average) were 58% off, and 86% had the right sign. So rev-vdW-DF2 missed our pass mark (0.2 eV and 25%, with differences under 50% off and 85% right in sign). RPBE met it. Trends between faces are barely tested. No measured case had a halogen, a precursor or a large ligand, or was on Mo or a silicide.", "In all 26 whole reactions that were checked against tabulated enthalpies (of metal halides, carbonyls and RuO₄), all four methods put the way from the gaseous precursor to the film too far uphill, by a mean 1.6 to 1.9 eV a molecule (47% to 57% of the mean size). Their spread doesn't show this error, and how it's shared among the steps is unknown.", "A random 162 steps were searched again on PET-MAD alone, about three times as hard and from another seed. In rev-vdW-DF2 its top was over 0.1 eV lower (about 14% of a typical barrier) in 24, and that much higher in 11. Only 10 of the lower ones were converged saddles that lead to the products, and those were at most 0.5 eV lower.", "As a test of the program alone, VASP made r²SCAN+rVV10 single points on the same structures for 1099 steps of smaller fragments without spin. Its barriers differed from our DFT code's by a mean 0.004 eV (0.6% of their mean size), and by at most 0.03."], "outcome": "The top is a saddle that was converged on DFT's forces, with a negative curvature along its mode. DFT relaxations from its two sides gave the structures before and after it. Those could stop at 0.05 eV/Å, so either may be a shelf and no true minimum.", "top_above_the_reactants_eV": {"rev-vdW-DF2": 0.44, "r²SCAN+rVV10": 0.38, "optB88-vdW": 0.46, "RPBE": 0.32, "range": "0.14 eV, 35% of their mean size (0.08 eV without RPBE)"}, "reaction_energy_eV": {"rev-vdW-DF2": -0.38, "r²SCAN+rVV10": -0.46, "optB88-vdW": -0.38, "RPBE": -0.55, "range": "0.17 eV, 38% of their mean size (0.08 eV without RPBE)", "signs": "agree"}, "rates": {"about": "By transition-state theory, at kT/h over the highest in free energy of the top and the two sides, with no tunnelling, diffusion or count of equivalent paths. Where two fragments meet, a constant is per site, and is to be multiplied by both coverages. The adsorbate's atoms vibrate harmonically on a rigid slab, with imaginary modes and those under 50 cm⁻¹ raised to that, which understates the entropy of what is loosely bound.", "°C": [200, 300, 400], "forward": {"rev-vdW-DF2_zero_point_change_to_the_top_eV": -0.01, "rev-vdW-DF2_prefactor_over_the_top_at_300_°C_per_s": "4.1e+12", "log10_rate_constant_per_s": {"rev-vdW-DF2": [8.0, 8.8, 9.4], "r²SCAN+rVV10": [8.7, 9.4, 9.9], "optB88-vdW": [7.8, 8.6, 9.2], "RPBE": [9.3, 9.9, 10.3], "range": [1.5, 1.3, 1.1], "range_without_RPBE": [0.9, 0.8, 0.7]}}, "backward": {"rev-vdW-DF2_zero_point_change_to_the_top_eV": -0.01, "rev-vdW-DF2_prefactor_over_the_top_at_300_°C_per_s": "2.9e+12", "log10_rate_constant_per_s": {"rev-vdW-DF2": [3.7, 5.3, 6.3], "r²SCAN+rVV10": [3.6, 5.2, 6.3], "optB88-vdW": [3.5, 5.1, 6.2], "RPBE": [3.2, 4.8, 6.0], "range": [0.5, 0.5, 0.3], "range_without_RPBE": [0.2, 0.2, 0.1]}}}, "in_rev-vdW-DF2": {"apart": {"MoO2Cl*": "Mo to 6 Mo; Cl to 1 Mo; O to 3 Mo; O to 2 Mo", "MoOCl*": "Mo to 6 Mo; Cl to 1 Mo; O to 2 Mo", "O*": "O to 3 Mo"}, "along_the_path": {"before": {"eV_against_the_top_on_the_structures_mesh": -0.06, "parting_Mo1–O3_Å": 2.14, "bonded": "Mo to 5 Mo; Cl to 2 Mo; O to 2 Mo (×2)"}, "top": {"eV_against_the_top_on_the_structures_mesh": 0.0, "parting_Mo1–O3_Å": 2.53, "bonded": "Mo to 6 Mo; Cl to 2 Mo; O to 2 Mo (×2)"}, "after": {"eV_against_the_top_on_the_structures_mesh": -0.36, "parting_Mo1–O3_Å": 3.57, "bonded": "Mo to 6 Mo; Cl to 2 Mo; O to 2 Mo (×2)"}}, "at_the_top": {"bonds_to_the_slab_Å": {"Mo1–Mo(s)": [2.54, 2.64, 2.67, 2.78, 3.26, 3.43], "Cl2–Mo(s)": [2.53, 2.65], "O3–Mo(s)": [1.94, 2.02], "O4–Mo(s)": [1.96, 2.13]}, "own_bonds_Å": {"Mo1–Cl2": 2.49, "Mo1–O3": 2.53, "Mo1–O4": 2.05}, "bader_charge_e": -2.01, "bader_charges_e": {"Mo1": 0.68, "Cl2": -0.6, "O3": -1.03, "O4": -1.06}, "work_function_eV": {"clean": 4.45, "with_it": 4.63}, "d_band_centre_of_the_bonded_atoms_when_clean_eV": -0.19, "largest_move_of_a_slab_atom_Å": 0.17, "wavenumbers_cm-1": "92i 104 120 144 174 196 238 266 360 431 513 550", "structure_Å": "Mo1 0.00 0.00 0.83; Cl2 2.41 0.07 1.44; O3 0.18 -2.46 1.40; O4 -1.85 -0.53 1.52; Mo(s) -1.18 0.65 -1.43; Mo(s) 0.81 -1.24 -1.52; Mo(s) -0.22 3.07 -0.67; Mo(s) 1.78 1.27 -0.69; Mo(s) -1.32 -2.05 0.12; Mo(s) -3.18 -0.08 0.16; Mo(s) 3.79 -0.66 -0.70; Mo(s) 0.78 -3.78 0.12"}}, "run_times": ["a search for a fragment's poses with the learned potential PET-MAD (70 atoms): 480 s on 16 vCPUs (AMD EPYC).", "a search for a step's saddles with the learned potential PET-MAD (70 atoms): 685 s on 16 vCPUs (Intel Xeon).", "rev-vdW-DF2 search for a saddle and its ends in our DFT code, with the learned potential PET-MAD choosing the steps (70 atoms): 1,554 s on 16 vCPUs (AMD EPYC).", "rev-vdW-DF2 relaxation of a slab in our DFT code (66 atoms): 29 s on 16 vCPUs (AMD EPYC).", "rev-vdW-DF2 single point on a slab in our DFT code, with a search for lower electronic states, 3 runs (66 to 70 atoms): 15 to 299 s each on 16 vCPUs (AMD EPYC).", "r²SCAN+rVV10 single point on a slab in our DFT code, with a search for lower electronic states, 2 runs (66 to 70 atoms): 109 to 240 s each on 16 vCPUs (AMD EPYC).", "optB88-vdW single point on a slab in our DFT code, with a search for lower electronic states, 2 runs (66 to 70 atoms): 31 to 73 s each on 16 vCPUs (AMD EPYC).", "RPBE single point on a slab in our DFT code, with a search for lower electronic states, 2 runs (66 to 70 atoms): 29 to 70 s each on 16 vCPUs (AMD EPYC).", "searches for saddles and their ends with a learned potential, and not DFT (70 atoms): 27 s on one shared H100.", "rev-vdW-DF2 force constants of an adsorbate by finite differences in our DFT code (70 atoms): 438 s on 16 vCPUs (Intel Xeon)."]}